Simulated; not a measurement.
{"step": "cyclo[C(CH)CCHCHCH]* → cyclo[CCCHCHCH]* + CH*", "face": "ZrSi₂(021)", "about": "Part of a network of reactions for the thermal atomic layer deposition of ZrSi2 on itself. The slab was cut from the crystal at rev-vdW-DF2's lattice (a = 3.698, b = 14.789, c = 3.674 Å), and is 8.9 Å thick, with its lowest 56% of atoms held and Si outermost. In rev-vdW-DF2 it had the lowest surface energy, by only 2.8%, of 36 endings of 9 low-index faces that aren't polar, each in its smallest cell, at chemical potentials midway between those of the film's equilibria with its two neighbouring solids. In rev-vdW-DF2's tests of this slab with Cl, CO and an adatom, a finer k-mesh than the energies' moved an energy of adsorption by up to 0.02 eV (1.3%), a wider cell (where the site was the same) by 0.03 eV (2.3%), and more held layers by 0.10 eV (7.1%), where the percentages are of those energies' mean size. By rev-vdW-DF2's static energies this ending would take up more Si even at the film's Si-poor limit, so a lone fragment here binds to a face that would probably be partly covered.", "method": "Plane-wave PAW DFT in our DFT code. rev-vdW-DF2 made the structures and vibrations, from starts that learned potentials proposed, and r²SCAN+rVV10, optB88-vdW and RPBE are single points on those structures. optB88-vdW is close kin to rev-vdW-DF2, so their agreement shows little, and RPBE has no dispersion, so it binds large fragments too weakly. A star marks what is adsorbed. Each fragment is alone in its cell on a clean face, where a film that grows is crowded and rough. Energies are electronic, with no zero-point energy unless they say so. The slab is Zr18Si36, with its lowest 30 atoms held, in a cell of 0.92 nm² by 25 Å, with a dipole correction. Its k-mesh is 2×2 shifted for structures and 3×3 for energies, which are extrapolated from a Gaussian smearing of 0.2 eV. Each energy had a search for lower electronic states. rev-vdW-DF2's also tested for a magnet, and the other methods have spin only where it found one. Wavenumbers are with the slab held still, so by the reduced mass the stretch of a bond to one of its atoms is too low, by up to about half where that atom is much the lighter. Reactants and products are each at their lowest found, and apart, from runs that aren't among those timed here. Atoms count as bonded within 1.22 times the sum of their covalent radii plus 0.1 Å, and hollows of different stacking aren't told apart.", "search": "The learned potential PET-MAD began 18 scans and 40 guesses with the bonds half made, and refined the lowest, which it also tried at 24 other places. Another learned potential climbed from 32 copies of the lowest tops. DFT tried 4 of the lowest paths, and a lower one may exist. Moves between sites and conformers are taken to be faster than the step. One calculator jumped between all these structures, which is the likely cause of any warning on its trajectory's energy.", "known_errors": ["Against 15 barriers of small molecules on Ru, Rh, Ir and NiAl, derived from measurements (three are those of functionals that match molecular beams, one of them RPBE), the mean absolute error was 0.41 eV (46% of the mean size) in rev-vdW-DF2, 0.50 (55%) in r²SCAN+rVV10, 0.35 (39%) in optB88-vdW and 0.16 (18%) in RPBE. On average rev-vdW-DF2 put the 7 from the gas 0.56 eV (77%) too low, the 5 splittings on the surface 0.29 eV (31%) too low and the 3 recombinations 0.28 eV (22%) too high. In rev-vdW-DF2, 29 differences between them of over 0.2 eV (0.87 on average) were 58% off, and 86% had the right sign. So rev-vdW-DF2 missed our pass mark (0.2 eV and 25%, with differences under 50% off and 85% right in sign). RPBE met it. Trends between faces are barely tested. No measured case had a halogen, a precursor or a large ligand, or was on Mo or a silicide.", "A random 162 steps were searched again on PET-MAD alone, about three times as hard and from another seed. In rev-vdW-DF2 its top was over 0.1 eV lower (about 14% of a typical barrier) in 24, and that much higher in 11. Only 10 of the lower ones were converged saddles that lead to the products, and those were at most 0.5 eV lower.", "As a test of the program alone, VASP made r²SCAN+rVV10 single points on the same structures for 1099 steps of smaller fragments without spin. Its barriers differed from our DFT code's by a mean 0.004 eV (0.6% of their mean size), and by at most 0.03."], "outcome": "The top is a saddle that was converged on DFT's forces, with a negative curvature along its mode. DFT relaxations from its two sides gave the structures before and after it. Those could stop at 0.05 eV/Å, so either may be a shelf and no true minimum.", "top_above_the_reactants_eV": {"rev-vdW-DF2": 1.98, "r²SCAN+rVV10": 2.1, "optB88-vdW": 2.02, "RPBE": 1.97, "range": "0.13 eV, 6% of their mean size (0.12 eV without RPBE)"}, "reaction_energy_eV": {"rev-vdW-DF2": 0.1, "r²SCAN+rVV10": 0.04, "optB88-vdW": 0.13, "RPBE": 0.09, "range": "0.09 eV, of values near zero (0.09 eV without RPBE)", "signs": "agree"}, "rates": {"about": "By transition-state theory, at kT/h over the highest in free energy of the top and the two sides, with no tunnelling, diffusion or count of equivalent paths. Where two fragments meet, a constant is per site, and is to be multiplied by both coverages. The adsorbate's atoms vibrate harmonically on a rigid slab, with imaginary modes and those under 50 cm⁻¹ raised to that, which understates the entropy of what is loosely bound.", "°C": [200, 300, 400], "forward": {"rev-vdW-DF2_zero_point_change_to_the_top_eV": -0.11, "rev-vdW-DF2_prefactor_over_the_top_at_300_°C_per_s": "1.4e+13", "log10_rate_constant_per_s": {"rev-vdW-DF2": [-6.8, -3.3, -0.8], "r²SCAN+rVV10": [-8.1, -4.3, -1.6], "optB88-vdW": [-7.3, -3.6, -1.1], "RPBE": [-6.8, -3.2, -0.7], "range": [1.3, 1.1, 0.9], "range_without_RPBE": [1.3, 1.0, 0.8]}}, "backward": {"rev-vdW-DF2_zero_point_change_to_the_top_eV": -0.04, "rev-vdW-DF2_prefactor_over_the_top_at_300_°C_per_s": "8.9e+12", "log10_rate_constant_per_s": {"rev-vdW-DF2": [-6.7, -3.3, -0.8], "r²SCAN+rVV10": [-8.6, -4.8, -2.1], "optB88-vdW": [-6.8, -3.3, -0.9], "RPBE": [-6.7, -3.3, -0.8], "range": [1.9, 1.5, 1.3], "range_without_RPBE": [1.9, 1.5, 1.3]}}}, "in_rev-vdW-DF2": {"apart": {"cyclo[C(CH)CCHCHCH]*": "C to 1 Si and 1 Zr (×2); C to 1 Zr", "CH*": "C to 2 Si and 2 Zr", "cyclo[CCCHCHCH]*": "C to 1 Si and 1 Zr (×2)"}, "along_the_path": {"before": {"eV_against_the_top_on_the_structures_mesh": -0.21, "parting_C1–C3_Å": 1.59, "bonded": "C to 1 Si and 2 Zr; C to 1 Si and 1 Zr (×2)"}, "top": {"eV_against_the_top_on_the_structures_mesh": 0.0, "parting_C1–C3_Å": 2.01, "bonded": "C to 1 Si and 2 Zr; C to 1 Si and 1 Zr (×2)"}, "after": {"eV_against_the_top_on_the_structures_mesh": -0.36, "parting_C1–C3_Å": 2.81, "bonded": "C to 1 Si and 2 Zr; C to 1 Si and 1 Zr (×2)"}}, "at_the_top": {"bonds_to_the_slab_Å": {"C1–Si(s)": [1.91], "C1–Zr(s)": [2.37, 2.38], "C3–Si(s)": [1.94], "C3–Zr(s)": [2.56], "C4–Si(s)": [1.92], "C4–Zr(s)": [2.81]}, "own_bonds_Å": {"C3–C4": 1.53, "C4–C5": 1.41, "C5–C7": 1.42, "C3–C9": 1.46, "C7–C9": 1.39}, "bader_charge_e": -2.64, "bader_charges_e": {"C1": -1.23, "C3": -0.7, "C4": -0.78, "C5": -0.04, "C7": -0.03, "C9": -0.05}, "work_function_eV": {"clean": 4.95, "with_it": 4.41}, "d_band_centre_of_the_bonded_atoms_when_clean_eV": 1.3, "largest_move_of_a_slab_atom_Å": 0.27, "wavenumbers_cm-1": "279i 85 142 191 262 292 329 382 435 555 562 632 728 783 801 809 888 924 970 1041 1074 1090 1187 1305 1363 1446 3003 3102 3111 3125", "structure_Å": "C1 0.00 0.00 0.51; H2 -0.10 -0.37 1.55; C3 1.99 -0.15 0.73; C4 2.24 -1.66 0.76; C5 2.89 -1.93 1.98; H6 3.18 -2.92 2.32; C7 3.06 -0.72 2.72; H8 3.57 -0.64 3.68; C9 2.55 0.34 1.99; H10 2.58 1.39 2.27; Zr(s) -0.97 -1.45 -1.09; Zr(s) 1.07 1.45 -1.04; Si(s) -1.47 1.16 0.11; Si(s) 3.34 0.02 -0.66; Zr(s) 3.95 -2.58 -1.28; Si(s) 1.34 -2.85 -0.44"}}, "run_times": ["a search for a fragment's poses with the learned potential PET-MAD (64 atoms): 702 s on 16 vCPUs (Intel Xeon).", "a search for a step's saddles with the learned potential PET-MAD (64 atoms): 855 s on 16 vCPUs (AMD EPYC).", "rev-vdW-DF2 search for a saddle and its ends in our DFT code, with the learned potential PET-MAD choosing the steps, 2 runs (64 atoms): 381 to 447 s each on 16 vCPUs (Intel Xeon).", "rev-vdW-DF2 relaxation of a slab in our DFT code (54 atoms): 18 s on 16 vCPUs (AMD EPYC).", "rev-vdW-DF2 single point on a slab in our DFT code, with a search for lower electronic states, 3 runs (54 to 64 atoms): 11 to 294 s each on 16 vCPUs (AMD EPYC, Intel Xeon).", "r²SCAN+rVV10 single point on a slab in our DFT code, with a search for lower electronic states, 2 runs (54 to 64 atoms): 62 to 105 s each on 16 vCPUs (AMD EPYC, Intel Xeon).", "optB88-vdW single point on a slab in our DFT code, with a search for lower electronic states, 2 runs (54 to 64 atoms): 30 to 50 s each on 16 vCPUs (AMD EPYC, Intel Xeon).", "RPBE single point on a slab in our DFT code, with a search for lower electronic states, 2 runs (54 to 64 atoms): 12 to 16 s each on 16 vCPUs (AMD EPYC).", "searches for saddles and their ends with a learned potential, and not DFT (64 atoms): 19 s on one shared H100.", "rev-vdW-DF2 force constants of an adsorbate by finite differences in our DFT code, 2 runs (64 atoms): 192 to 390 s each on 16 vCPUs (AMD EPYC, Intel Xeon)."]}